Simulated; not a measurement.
{"formula": "AgInS2", "space_group": "Pna2_1", "property": "point defect", "of": {"defect": "interstitial Ag"}, "method": {"name": "HSE06 supercell at one k-point, with the atoms held where r²SCAN left them after a search in PBEsol, and corrected for its size", "program": "VASP 6.6.1, with our DFT code for the band gap and the permittivities, and pydefect 0.10.1 for the correction", "known_error": "This sort of defect wasn't checked systematically, but donors' levels deeper than 0.1 eV were 0.3 eV from measured ones on average, and anion vacancies' 0.5 eV."}, "notes": ["Charges from +3 to −1 were calculated, in a supercell of 48 atoms whose images lie 9.8 Å apart. There, at one mean-value k-point, away from Γ, VASP relaxed eleven defect structures with PBEsol, and then, with r²SCAN, the best at each charge that the defect held. A relaxation stops, often at its first step in the second functional, once it is predicted to gain under 4 meV more in the first or 8 meV in the second, and that gain is counted. One that runs out of steps may have up to 50 meV left. The size correction (after Kumagai and Oba) uses a static permittivity of 9.1 to 9.7 by axis.", "Where Ag has a partly filled d or f shell, its levels are less sure, since its structures and spins are r²SCAN's, and a hybrid too can misplace such a shell.", "Only its likeliest places were calculated, so a lower one may have been missed. Only the nearest neighbours are listed, so longer bonds may be left out.", "A shallow level's depth isn't the hybrid's own, since the model takes its mass and permittivity from the study in r²SCAN.", "The remaining notes are on the crystal's structure and ground state.", "r²SCAN puts Cu's and Ag's filled d levels too high, so such a compound's gap is typically 0.6 to 1.1 eV too narrow, and can close."], "caution": "Some of these results are doubtful; see the notes after them.", "values": {"host_band_gap_eV": 1.6, "stable_charges": [1, 0], "transition_levels": [{"charges": "+1/0", "above_valence_band_eV": 1.58, "below_conduction_band_eV": 0.02, "kind": "shallow donor"}]}, "structure": {"cell": {"a": 7.049, "b": 8.297, "c": 6.744}, "sites": [["Ag", "4a", 0.0883, 0.124, 0], ["In", "4a", 0.0771, 0.6258, -0.0046], ["S", "4a", 0.0719, 0.6217, 0.3637], ["S", "4a", 0.0892, 0.1285, 0.3786]], "relaxed_in": "r²SCAN", "starting_structure": "a measured one from the Crystallography Open Database"}, "ground_state": {"method": "r²SCAN", "program": "our DFT code", "energy_above_hull_meV_per_atom": 0, "magnetic_order": "none"}, "notes_on_the_results": {"notes": ["VASP then ran HSE06 on two of the defect's structures and on the perfect cell, with the atoms held. Those are the states that were stable in r²SCAN or might become so, and the hybrid hasn't tested any other charge. The valence-band top is the perfect cell's highest level, moved by r²SCAN's step from its k-point to the true top, and the gap of 1.6 eV is HSE06's by our DFT code.", "As the Fermi level rises through the gap, the defect's charge goes from +1 to 0. (+1/0) is shallow: no deeper state of its electron was found, and a hydrogen-like model with a calculated band mass of 0.16 free-electron masses binds it by roughly 0.024 eV. No negative state was found to be stable in the gap.", "Counting from the valence-band top, the study from r²SCAN's energies, in the same gap, has (+1/0) shallow, about 0.024 eV from the conduction-band bottom by a hydrogen-like model.", "At a charge of +1, it has 4 S at 2.67 to 3.11 Å, 3 Ag at 2.77 to 3.03 Å and 2 In at 2.99 to 3.24 Å.", "Another form of this crystal is 1 meV per atom lower, so this one may be unstable to a distortion that this supercell can't hold."]}, "run_times": {"this_property": ["Our DFT code, r²SCAN single point (16 atoms, 36 k-points): 14 s on 4 vCPUs (AMD EPYC).", "Our DFT code, HSE06 single point (16 atoms, 54 k-points): 3.7 min on 16 vCPUs (AMD EPYC).", "Our DFT code, r²SCAN single point with band energies (16 atoms, 54 k-points, bands at 4 k-points): 22 s on 4 vCPUs (AMD EPYC).", "Our DFT code, r²SCAN DFPT Γ-point phonons, permittivity and Born charges with their ground state (16 atoms, 72 k-points, 294-point k-mesh for the density and further k-points of its own for the field's response): 3.9 min on 16 vCPUs (AMD EPYC).", "pydefect, finite-size charge corrections, 15 runs: 2 to 3 s each on 4 vCPUs, summing to 32 s.", "Its runs, timed or not, include those on the perfect crystal, and the semilocal search for the defect's structures."]}}